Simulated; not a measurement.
{"formula": "MgInGaF6", "space_group": "P312", "property": "orbital make-up of the electronic states", "method": {"name": "r²SCAN, with Löwdin's projections of the states", "program": "our DFT code", "known_error": "In our tests on 61 crystals, our DFT code and VASP agreed within 0.05 eV on a centre and 1 point on a share nine times in ten, but another choice of orbitals often changes a share by 10 to 60% of itself, and typically moves a centre by 0.1 eV, or by 0.3 for an early metal's d and 0.7 for a metal's p."}, "notes": ["Our DFT code projects the states on free atoms' orbitals, made orthogonal by Löwdin's method, and our own script averages over energy, so counts and shares are approximate.", "A shell's centre is the mean energy of the middle 80% of its filled states, over all its element's atoms, and its marks are the means around their 10% and 90% points. Its count includes its share of the bonds, so a formally empty shell has one too.", "What a shell has below the lowest energy that is counted, as in the 2s bands of N, O and F, is left out, so its count can be short.", "Energies are from the valence-band top, and states are counted down to −12 eV, or −17 for In 5s and Ga 4s. A shell may have gaps between its marks, so its centre is a mean and needn't be a level. Weight in a distant band can pull a mark far out, and the centre too.", "The shares of the highest filled and the lowest empty state are means over any states that are degenerate with them. Those within 0.3 eV can differ, since a flatter band nearby can outweigh that state.", "The rest of the states lies in shells that aren't named, such as most elements' outer s, or in no orbital, as between the atoms. Most metals' empty p shells aren't projected on, so their neighbours' counts and shares take in part of that weight.", "These states are calculated without spin–orbit coupling, which would split In 5p.", "The remaining notes are on the crystal's structure and ground state.", "The gap of a halide in r²SCAN is typically 25 to 35% too narrow, by our tests."], "structure": {"cell": {"a": 5.213, "c": 5.99}, "sites": [["Mg", "1a", 0, 0, 0], ["In", "1d", "1/3", "2/3", 0.5], ["Ga", "1e", "2/3", "1/3", 0], ["F", "6l", 0.3464, 0.0515, 0.823]], "relaxed_in": "r²SCAN", "starting_structure": "a calculated one from the Alexandria database"}, "values": {"filled_shells": {"In 5s": {"electrons_per_atom": 1.9, "centre_eV": -0.84, "lower_mark_eV": -4.8, "upper_mark_eV": -0.2}, "In 5p": {"electrons_per_atom": 0.3, "centre_eV": -4.39, "lower_mark_eV": -5.8, "upper_mark_eV": -3.3}, "Ga 4s": {"electrons_per_atom": 0.4, "centre_eV": -7.49, "lower_mark_eV": -7.6, "upper_mark_eV": -7.2}, "Ga 4p": {"electrons_per_atom": 0.6, "centre_eV": -5.57, "lower_mark_eV": -5.9, "upper_mark_eV": -3.4}, "F 2p": {"electrons_per_atom": 5.6, "centre_eV": -4.29, "lower_mark_eV": -6.0, "upper_mark_eV": -3.4}}, "shares_within_0.3_eV_of_the_valence_band_top_percent": {"In 5s": 76, "F 2p": 20, "Ga 4p": 2, "the rest": 2}, "shares_within_0.3_eV_of_the_conduction_band_bottom_percent": {"In 5p": 74, "Ga 4s": 7, "F 2p": 6, "Ga 4p": 1, "In 5s": 1, "the rest": 11}, "shares_of_the_highest_filled_state_percent": {"In 5s": 75, "F 2p": 23, "Ga 4p": 1, "the rest": 1}, "shares_of_the_lowest_empty_state_percent": {"In 5p": 48, "Ga 4s": 19, "F 2p": 6, "the rest": 27}}, "ground_state": {"method": "r²SCAN", "program": "our DFT code", "energy_above_hull_meV_per_atom": 34, "magnetic_order": "none"}, "run_times": {"this_property": ["Our DFT code, r²SCAN single point with density of states (9 atoms, 180 k-points, 1,440-point k-mesh for the density of states): 8 s on 16 vCPUs (AMD EPYC)."]}}